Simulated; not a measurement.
{"formula": "GaBr2", "space_group": "R3c", "property": "band gap", "method": {"name": "HSE06, without phonons or spin–orbit coupling, but for the values that name the coupling", "program": "dft"}, "notes": ["HSE06's band edges were sought on its k-mesh, at points where the ground state's bands lie at or near their edges, and where its own levels pointed to a narrower gap. So a place that symmetry doesn't fix is usually taken from those bands, and is only rough.", "Coordinates of k are in the reciprocal axes of the conventional cell.", "The remaining notes are on the crystal's structure and ground state.", "A real form can lie above another if it is made at high pressure or temperature. DFT can also misrank two forms, as r²SCAN puts rutile above anatase, and hcp Co above bcc."], "caution": "The crystal's structure or ground state is in some doubt; see the notes after the results.", "structure": {"cell": {"a": 21.228, "c": 8.532}, "sites": [["Ga", "18b", 0.0171, 0.1998, 0], ["Ga", "18b", 0.0088, 0.2162, 0.4617], ["Br", "18b", 0.0452, 0.4926, 0.815], ["Br", "18b", 0.0493, 0.119, 0.8895], ["Br", "18b", 0.0691, 0.3943, 0.4784], ["Br", "18b", 0.202, 0.4521, 0.8298]], "relaxed_in": "r²SCAN+rVV10", "starting_structure": "a calculated one from the Materials Project"}, "values": {"band_gap_eV": 4.13, "gap_type": "indirect", "valence_top_at": "Γ", "conduction_bottom_at": "near k = (0.33, 0.67, 0.28)", "least_direct_gap_eV": 4.24, "least_direct_gap_at": "zone-boundary point k = (0.5, 0.5, 0)", "band_gap_with_spin_orbit_eV": 4.11}, "ground_state": {"method": "r²SCAN+rVV10", "program": "dft", "energy_above_hull_meV_per_atom": 24, "band_gap_eV": 3.54, "magnetic_order": "none"}, "notes_on_the_results": {"notes": ["The gap with spin–orbit coupling is HSE06's, less the 0.02 eV that the coupling takes from the gap in r²SCAN on this structure.", "The remaining notes are on the crystal's structure and ground state.", "The crystal's strongest bonds, judged by their lengths, formed chains before its relaxation, and now form a three-dimensional network.", "The crystal lies 24 meV per atom above another structure of this formula, one from Alexandria in space group C2/m."], "on_the_method": {"known_error": "In our tests on ten ionic halides to which it gave 4 to 6 eV, HSE06 was 1.1 to 2.6 eV narrower than the measured band gap."}}, "run_times": {"this_property": ["HSE06 single point with band energies (36 atoms, 5 k-points, bands at 4 k-points): 1.8 min on 32 vCPUs (Intel Xeon).", "r²SCAN single point, 2 runs (36 atoms): 22 s (3×3×3 k-mesh) and 28 s (45 k-points) on 16 vCPUs (Intel Xeon).", "r²SCAN single point with band energies, 3 runs (36 atoms, 3×3×3 k-mesh): from 23 s (bands at 12 k-points) to 82 s (bands at 33 k-points) on 16 vCPUs, summing to 2.3 min.", "r²SCAN+SOC single point with band energies (36 atoms, 3×3×3 k-mesh, with a search for the band edges over many further k-points): 3.4 min on 16 vCPUs (AMD EPYC).", "Together these used 2.7 vCPU-hours.", "Of these, the runs added for a study of the band edges with spin–orbit coupling (methods run: r²SCAN, r²SCAN+SOC) used 1.7 vCPU-hours.", "A calculation may also rest on runs that weren't added for it."]}}